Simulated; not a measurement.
{"formula": "Sr3Mg2Cu2P4", "space_group": "P-3m1", "property": "elastic stiffness", "method": {"name": "r²SCAN, from the stresses under strains of about 1% with the atoms relaxed, at 0 K", "program": "dft", "known_error": "In our tests of r²SCAN on semiconductors and insulators without moments, the bulk modulus was typically 6% from the measured one (167 crystals), and the shear modulus 4%, mostly too high (57)."}, "notes": ["The constants are the independent ones, in Voigt's notation, with x along a and y in the plane of a and b.", "The first three moduli are a polycrystal's, as Hill's means of Reuss's and Voigt's bounds, and they give the sound speeds and the Debye temperature. The hydrostatic bulk modulus is a single crystal's, in the limit of zero pressure. The minimum conductivity is Cahill's estimate of what vibrations alone would carry in the same solid fully disordered, at high temperature, and isn't the crystal's.", "An elastically stable crystal can still have unstable vibrations."], "values": {"bulk_modulus_GPa": 65.1, "shear_modulus_GPa": 48.0, "young_modulus_GPa": 116, "poisson_ratio": 0.2, "elastically_stable": true, "elastic_constants_GPa": {"C11": 140, "C12": 37.3, "C13": 31.5, "C33": 110, "C44": 46.5, "C14": 2.5}, "density_g_per_cm3": 3.9, "hydrostatic_bulk_modulus_GPa": 64.6, "bulk_modulus_bounds_GPa": [64.6, 65.7], "shear_modulus_bounds_GPa": [47.8, 48.2], "universal_anisotropy_index": 0.06, "bulk_over_shear_modulus": 1.36, "young_moduli_along_x_y_z_GPa": [125, 125, 98.9], "linear_compressibilities_along_x_y_z_per_TPa": [4.48, 4.48, 6.52], "longitudinal_sound_speed_km_per_s": 5.75, "transverse_sound_speed_km_per_s": 3.51, "mean_sound_speed_km_per_s": 3.87, "debye_temperature_K": 413, "minimum_lattice_thermal_conductivity_W_per_m_K": 0.91}, "structure": {"cell": {"a": 4.19, "c": 15.743}, "sites": [["Sr", "1a", 0, 0, 0], ["Sr", "2c", 0, 0, 0.2664], ["Mg", "2d", "1/3", "2/3", 0.4406], ["Cu", "2d", "1/3", "2/3", 0.8665], ["P", "2d", "1/3", "2/3", 0.1332], ["P", "2d", "1/3", "2/3", 0.6093]], "relaxed_in": "r²SCAN", "starting_structure": "a calculated one, made by putting other elements into a structure from the Materials Project or the Crystallography Open Database and relaxing it with the learned potential PET-OMat"}, "ground_state": {"method": "r²SCAN", "program": "dft", "energy_above_hull_meV_per_atom": 11, "magnetic_order": "none"}, "notes_on_the_results": {"notes": ["The remaining notes are on the crystal's structure and ground state.", "At its size, the gap in r²SCAN is typically 20 to 40% too narrow, by our tests, and can be under half the real one."]}, "run_times": {"this_property": ["r²SCAN relaxation in a fixed cell for the elastic constants, 4 runs (11 atoms, 300 k-points): from 20 s (3 steps) to 25 s (4 steps) on 16 vCPUs (AMD EPYC), summing to 92 s."]}}